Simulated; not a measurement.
{"formula": "K2WF6", "space_group": "P4_2/mnm", "property": "effective masses", "method": {"name": "r²SCAN+U without spin–orbit coupling or phonons, as the bare bands' conductivity masses, averaged over each edge's carriers at 300 K", "program": "The DFT code and BoltzTraP2 26.3.1"}, "notes": ["A carrier's mass is the harmonic mean over directions.", "The distance to the next band is the least at one k-point, among the states within 0.1 eV of the edge.", "A density-of-states mass is that of one band with both spins which would hold as many carriers.", "Spin–orbit coupling on its heavy atoms can change the masses markedly.", "The moments are held in their order, which a real crystal may have lost at 300 K. Another order, even of nearly the same energy, can halve or double a heavy mass.", "Values are capped at 50 mₑ. A heavier mass is only rough, and the interpolation's noise can make it far too light.", "These masses can depend strongly on the U, and with the same U two codes differed by a quarter in one of our tests. Real carriers in such a crystal may hop as small polarons, which are left out.", "The remaining notes are on the crystal's structure and ground state.", "The gap in r²SCAN+U may be too narrow, but a U on Mo or W can also open a gap in a crystal that is really a metal.", "The magnetic orders were compared without spin–orbit coupling, which is strong on W, and can change which is lowest.", "r²SCAN+U can choose the wrong magnetic order, or give one to a crystal that really has none."], "caution": "Some of these results are doubtful; see the notes after them.", "values": {"electron_mass_mₑ": "over 50", "electron_masses_by_direction_mₑ": {"in the ab plane": 42, "along c": "over 50"}, "electron_density_of_states_mass_mₑ": 18, "effective_density_of_conduction_states_at_300_K_per_cm3": 1.9e+21, "conduction_bottom_at": "A", "distance_to_the_next_conduction_band_of_its_spin_eV": 0.0, "distance_to_the_conduction_bottom_of_the_other_spin_eV": 0.97, "hole_mass_mₑ": "over 50", "hole_density_of_states_mass_mₑ": 16, "effective_density_of_valence_states_at_300_K_per_cm3": 1.6e+21, "valence_top_at": "Γ", "distance_to_the_next_valence_band_of_its_spin_eV": 0.0, "distance_to_the_valence_top_of_the_other_spin_eV": "over 3"}, "structure": {"cell": {"a": 5.451, "c": 11.444}, "sites": [["K", "4e", 0, 0, 0.3364], ["W", "2a", 0, 0, 0], ["F", "4f", 0.2543, 0.2543, 0], ["F", "8j", 0.3324, 0.3324, 0.3673]], "relaxed_in": "r²SCAN+U (U = 3 eV on W)", "starting_structure": "a calculated one from the Alexandria database"}, "ground_state": {"method": "r²SCAN+U", "program": "dft", "energy_above_hull_meV_per_atom": 10, "magnetic_order": "ferromagnetic", "kind_of_order_is_decided_in_this_method": false}, "notes_on_the_results": {"notes": ["Electrons, whose edge lies at A: 42.4 mₑ in the ab plane and 33000 along c, with a harmonic mean of 63. Their density-of-states mass, that of one band with both spins which would hold as many carriers as all their valleys do, is 17.9 mₑ. Two bands of one spin meet at the edge, to within 5 meV. The other spin's edge lies about 0.97 eV higher.", "Holes, whose edge lies at Γ: 110 mₑ in all directions. Their density-of-states mass, that of one band with both spins which would hold as many carriers as all their valleys do, is 15.9 mₑ. At the edge's own wavevector, the next band of its spin lies 0.04 eV lower. Among the states within 0.1 eV of the edge, that vertical distance falls to zero. The other spin's edge lies about 3.75 eV lower.", "HSE06 puts the conduction bottom at M, so the electrons' masses may differ from these.", "The remaining notes are on the crystal's structure and ground state.", "The lowest calculated mixture of competing phases rests on the fitted energy of W, with which that metal's compounds are usually off by 0.1 eV for each of its atoms, and seldom by over 0.3. Alloys and other metal-rich compounds of W are left out in r²SCAN+U, and one of them might lower the mixture.", "The magnetic order is undecided, since the lowest states are too close to rank with confidence."], "on_the_method": {"known_error": "We have no test on magnets or on bands as narrow as its electrons' and holes', whose masses depend strongly on the functional and the U, and whose real carriers often hop as small polarons."}}, "run_times": {"this_property": ["r²SCAN+U single point with band energies, 5 runs (18 atoms, 128 k-points, spin-polarised): from 7 s (bands at 1 k-point) to 52 s (bands at 320 k-points) on 16 vCPUs, summing to 1.8 min.", "BoltzTraP2, band interpolation and Boltzmann transport (18 atoms, 6 bands, 30 irreducible k-points): 3 s on 4 vCPUs (Intel Xeon).", "Together these used 29 vCPU-minutes."]}}